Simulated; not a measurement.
{"formula": "BaSn(AsO4)2", "space_group": "P-3", "property": "orbital make-up of the electronic states", "method": {"name": "r²SCAN, with Löwdin's projections of the states", "program": "our DFT code", "known_error": "In our tests on 61 crystals, our DFT code and VASP agreed within 0.05 eV on a centre and 1 point on a share nine times in ten, but another choice of orbitals often changes a share by 10 to 60% of itself, and typically moves a centre by 0.1 eV, or by 0.3 for an early metal's d and 0.7 for a metal's p."}, "notes": ["Our DFT code projects the states on free atoms' orbitals, made orthogonal by Löwdin's method, and our own script averages over energy, so counts and shares are approximate.", "A shell's centre is the mean energy of the middle 80% of its filled states, over all its element's atoms, and its marks are the means around their 10% and 90% points. Its count includes its share of the bonds, so a formally empty shell has one too.", "What a shell has below the lowest energy that is counted, as in the 2s bands of N, O and F, is left out, so its count can be short.", "Energies are from the valence-band top, and states are counted down to −12 eV, or −17 for Ba 5p, Sn 5s and As 4s. A shell may have gaps between its marks, so its centre is a mean and needn't be a level. Weight in a distant band can pull a mark far out, and the centre too.", "The shares of the highest filled and the lowest empty state are means over any states that are degenerate with them. Those within 0.3 eV can differ, since a flatter band nearby can outweigh that state.", "The rest of the states lies in shells that aren't named, such as most elements' outer s, or in no orbital, as between the atoms. At the lowest empty state it is so large that the named shells are a poor description. Most metals' empty p shells aren't projected on, so their neighbours' counts and shares take in part of that weight.", "The empty d shell of Ba is projected on for the shares, and not for the counts.", "The d shell of Ba is wide enough to take in part of the neighbours' states, so its weight in the filled states can be too high.", "These states are calculated without spin–orbit coupling, which would split Ba 5p and Sn 5p.", "The remaining notes are on the crystal's structure and ground state.", "The gap in r²SCAN is typically 20 to 30% too narrow, by our tests."], "caution": "The crystal's structure or ground state is in some doubt; see the notes after the results.", "structure": {"cell": {"a": 5.073, "c": 7.927}, "sites": [["Ba", "1a", 0, 0, 0], ["Sn", "1b", 0, 0, 0.5], ["As", "2d", "1/3", "2/3", 0.274], ["O", "2d", "1/3", "2/3", 0.0647], ["O", "6g", 0.0359, 0.3307, 0.3392]], "relaxed_in": "r²SCAN", "starting_structure": "a calculated one from the Alexandria database"}, "values": {"filled_shells": {"Ba 5p": {"electrons_per_atom": 6.0, "centre_eV": -10.25, "lower_mark_eV": -10.4, "upper_mark_eV": -10.0}, "Sn 5s": {"electrons_per_atom": 0.6, "centre_eV": -7.33, "lower_mark_eV": -9.4, "upper_mark_eV": -3.1}, "Sn 5p": {"electrons_per_atom": 0.9, "centre_eV": -4.88, "lower_mark_eV": -8.1, "upper_mark_eV": -2.1}, "As 4s": {"electrons_per_atom": 0.5, "centre_eV": -8.31, "lower_mark_eV": -9.4, "upper_mark_eV": -5.7}, "As 4p": {"electrons_per_atom": 1.2, "centre_eV": -4.44, "lower_mark_eV": -6.4, "upper_mark_eV": -2.3}, "O 2p": {"electrons_per_atom": 5.0, "centre_eV": -2.18, "lower_mark_eV": -6.1, "upper_mark_eV": -0.5}}, "shares_within_0.3_eV_of_the_valence_band_top_percent": {"O 2p": 95, "Ba 5d": 1, "As 4p": 1, "the rest": 2}, "shares_within_0.3_eV_of_the_conduction_band_bottom_percent": {"O 2p": 25, "Sn 5s": 21, "As 4s": 15, "As 4p": 1, "the rest": 38}, "shares_of_the_highest_filled_state_percent": {"O 2p": 97, "As 4p": 1, "the rest": 2}, "shares_of_the_lowest_empty_state_percent": {"O 2p": 22, "Sn 5s": 20, "As 4s": 14, "As 4p": 1, "the rest": 43}}, "ground_state": {"method": "r²SCAN", "program": "our DFT code", "energy_above_hull_meV_per_atom": 14, "magnetic_order": "none"}, "notes_on_the_results": {"notes": ["The highest energy at which Ba 5p holds most of the states is −10.10 eV, and the next band begins 0.30 eV above that.", "The remaining notes are on the crystal's structure and ground state.", "The crystal lies 14 meV per atom above another structure of this formula, one from OQMD in space group C2/m."]}, "run_times": {"this_property": ["Our DFT code, r²SCAN single point with density of states, 2 runs (12 atoms, 144 k-points, 1,183-point k-mesh for the density of states): 14 to 16 s each on 16 vCPUs (AMD EPYC).", "Of these, the runs added for the analysis of the shells (methods run: r²SCAN) used 3.7 vCPU-minutes.", "Of these, the runs added for the analysis of the band edges (methods run: r²SCAN) used 4.3 vCPU-minutes.", "A calculation may also rest on runs that weren't added for it."]}}